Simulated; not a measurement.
{"formula": "Ba2Au3InGa4", "space_group": "P-4m2", "property": "electric field gradients and quadrupole couplings", "method": {"name": "r²SCAN", "program": "dft", "known_error": "In our tests on 74 crystals, 83 quadrupole couplings of various elements lay typically 10% from the measured ones, and within 25% four times in five, though small ones can be far off."}, "notes": ["Spin–orbit coupling is left out, which can move the gradients at and beside Au and In. In our tests it moved some heavy elements' by next to nothing, and Bi's in Bi₂Se₃ by over half."], "caution": "Some of these results are doubtful; see the notes after them.", "values": {"sites": null}, "structure": {"cell": {"a": 4.596, "c": 11.066}, "sites": [["Ba", "2g", 0, 0.5, 0.2566], ["Au", "1a", 0, 0, 0], ["Au", "2g", 0, 0.5, 0.62], ["In", "1b", 0.5, 0.5, 0], ["Ga", "1c", 0.5, 0.5, 0.5], ["Ga", "1d", 0, 0, 0.5], ["Ga", "2g", 0, 0.5, 0.8595]], "relaxed_in": "r²SCAN", "starting_structure": "a calculated one from the Alexandria database"}, "ground_state": {"method": "r²SCAN", "program": "dft", "energy_above_hull_meV_per_atom": 16, "magnetic_order": "none"}, "notes_on_the_results": {"notes": ["The gradients are for atoms at rest. Vzz is the tensor's principal value of largest size, in 10²¹ V/m², and η its asymmetry. C_Q is the size of eQVzz/h, for ¹⁹⁷Au, which has spin 3/2 and Q = +547 mb (Stone, IAEA, INDC(NDS)-0833, 2021). A site's number counts its element's sites in the structure's order. None is given as a value, since a gradient at Au didn't settle.", "The gradient at Au1 didn't settle, since its Vzz of about −1.24 changes by 0.35 on a coarser mesh of k-points.", "At Au2, Vzz = −3.13 along c (towards a neighbouring Ga) and η = 0.70, so ¹⁹⁷Au has C_Q = 41.5 MHz and its NQR line at 22.4 MHz. A coarser mesh of k-points changes it by 9%.", "By Löwdin's projections, Au2's d orbitals hold 9.56 electrons, and dxy + dx²−y² − (dxz + dyz)/2 − dz² is −0.02, with z along the axis of Vzz. These counts move charge from anions to cations, so they compare only between sites with like neighbours, and to about 0.03 electron. A positive imbalance makes Vzz more positive, but uneven p orbitals, which aren't counted, often outweigh it.", "Vzz at other sites: Ba +4.12, In −9.61, Ga1 −2.45, Ga2 −1.89, Ga3 +2.16.", "At another element's site that isn't called unsure, a coarser mesh of k-points may change the gradient by up to a quarter, or by 0.04 × 10²¹ V/m² where it is small."]}, "run_times": {"this_property": ["r²SCAN single point with electric field gradients (10 atoms, 1,620 k-points, 800 eV cutoff): 1.7 min on 16 vCPUs (AMD EPYC).", "r²SCAN single point with electric field gradients (10 atoms, 784 k-points, 800 eV cutoff): 2.9 min on 4 vCPUs (AMD EPYC).", "r²SCAN single point (10 atoms, 384 k-points): 54 s on 4 vCPUs (AMD EPYC).", "Together these used 43 vCPU-minutes."]}}